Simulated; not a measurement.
{"formula": "BaAg6Te4", "space_group": "Cm", "property": "band gap", "method": {"name": "HSE06, without phonons or spin–orbit coupling, but for the values that name the coupling", "program": "dft", "known_error": "In our tests on 80 compounds of Cu or Ag, HSE06 missed the measured gap by 0.35 eV on average, and was usually too narrow."}, "notes": ["The change that spin–orbit coupling makes to the gap is from HSE06 made self-consistent with it."], "structure": {"cell": {"a": 10.076, "b": 10.089, "c": 7.342, "beta": 127.37}, "sites": [["Ag", "2a", 0, 0, 0], ["Ag", "2a", 0.3083, 0, 0.6148], ["Ag", "4b", 0.0931, 0.25, 0.9002], ["Ag", "4b", 0.4282, 0.1433, 0.4034], ["Ba", "2a", 0.8618, 0, 0.3947], ["Te", "2a", 0.2475, 0, 0.9349], ["Te", "2a", 0.668, 0, 0.8151], ["Te", "4b", 0.1238, 0.2245, 0.317]], "relaxed_in": "r²SCAN+rVV10", "starting_structure": "a calculated one from the Alexandria database"}, "values": {"band_gap_eV": 0.65, "gap_type": "direct", "valence_top_at": "Γ", "conduction_bottom_at": "Γ", "least_direct_gap_eV": 0.65, "band_gap_with_spin_orbit_eV": 0.53, "least_direct_gap_with_spin_orbit_eV": 0.53}, "ground_state": {"method": "r²SCAN+rVV10", "program": "dft", "energy_above_hull_meV_per_atom": 79, "band_gap_eV": 0.28, "band_gap_with_spin_orbit_eV": 0.2, "magnetic_order": "none"}, "notes_on_the_results": {"notes": ["The coupling changes the ground state's gap by at most a third, and on average narrows its direct gaps by under a third of the least one, so the bands are taken not to be inverted by it."]}, "run_times": {"this_property": ["HSE06 single point with band energies, 6 runs (11 atoms): from 18 s (16 k-points, bands at 1 k-point) to 49 s (60 k-points, bands at 2 k-points) on 16 vCPUs (AMD EPYC), summing to 3.4 min.", "HSE06 single point, 3 runs (11 atoms): from 19 s (16 k-points) to 34 s (60 k-points) on 16 vCPUs (AMD EPYC), summing to 80 s.", "HSE06+SOC single point (11 atoms, 32 k-points): 3.8 min on 16 vCPUs (AMD EPYC).", "HSE06+SOC single point with band energies (11 atoms, 32 k-points, bands at 5 k-points): 3.4 min on 32 vCPUs (AMD EPYC).", "Together these used 4.1 vCPU-hours."]}}